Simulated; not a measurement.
{"property": "adsorption energy", "adsorbate": "TiCl4", "adsorbate_name": "titanium tetrachloride", "adsorbate_formula": "Cl4Ti", "surface": "a free sheet of graphene", "series": ["Adsorption of compounds of Ti on a free sheet of graphene, changing the ligands", "Adsorption of the compounds MCl4 on a free sheet of graphene, changing the central atom M", "Adsorption of TiCl4 on layered materials, changing the material"], "definition": "The energy of the slab with one adsorbate, less those of the relaxed clean slab and the free adsorbate, so that a negative one means binding. It has no zero-point, thermal or spin–orbit term.", "method": "Plane-wave PAW DFT, with a dipole correction and Gaussian smearing of 0.2 eV, extrapolated to none. r²SCAN+rVV10 relaxed the slabs at a cutoff of 570 eV with a shifted 3×3 mesh. rev-vdW-DF2 and RPBE-D3 are self-consistent single points on those structures, at 510 eV. D3 is the dftd3 library's, with zero damping for RPBE. The free adsorbate is in a box, at Γ with 0.01 eV of smearing. The DFT code's cutoffs are the middle of a smooth edge, and its single points have its search for lower electronic states. The slab's runs have no spin, and that with the adsorbate was tested for a magnetic state.", "slab": "The sheet has the bulk crystal's lattice, and one atom is held so that it can't drift. Its cell has 50 C, and one adsorbate on one side, which is 0.77 per nm².", "search": "The learned potential PET-MAD with D3 and another learned potential proposed poses from 208 starts and 48 further moves. DFT took a few steps in 6 trials, and went on to relax 4. The search was for the whole molecule, and didn't look for its reactions, whose products may lie much lower. Starts were put in contact, so a barrier may lie between the gas and a structure here.", "known_errors": "Against 9 measured energies of hydrocarbons, N₂ and CO on graphite or graphene, r²SCAN+rVV10 passed our check. It missed them by 0.01 eV on average (3% of their mean), and changes between like cases by 0.02 eV (7%). The other methods' errors in the energies were 6% in rev-vdW-DF2 and 6% in RPBE-D3. None of those adsorbates had Cl or Ti, so this case counts as unchecked. In 76 adsorptions of molecules on silicon and, less often, its oxide and nitride, mostly weak ones, the mean differences from our values corrected to CCSD(T) were 8% (0.05 eV) for r²SCAN+rVV10, 10% for rev-vdW-DF2, 12% for ωB97M-V, 15% for RPBE-D3 and 17% for HSE06-D3. In 70 random cases, two searches that were at least as thorough as this one differed by over 0.05 eV in five (by up to 1.2 eV, or about 50%), and in a sixth only one of them found a minimum with the molecule whole. So a lower structure is missed in a few per cent or more. In 25 cases, 1.3 to 2 times the area moved the energy by 0.02 eV on average (1%), and 0.19 at most. In 27 cases on nine crystalline faces, a slab half as thick again moved it by 0.01 eV on average (1%) and 0.08 at most, but on rutile TiO₂(110) the thickness moved it by up to 0.3 eV (12%).", "adsorption_energy_eV": {"r²SCAN+rVV10": -0.4, "rev-vdW-DF2": -0.39, "RPBE-D3": -0.41}, "agreement": "The 3 functionals agree on the sign. They span 0.02 eV, or 5% of r²SCAN+rVV10's value.", "in_r²SCAN+rVV10": {"geometry": {"about": "A bond here is a distance within 0.4 Å of the sum of two covalent radii, or 0.3 Å with H.", "binding": "No atom of it is within bonding distance of the surface, and it has no ordinary hydrogen bond.", "pair_that_comes_nearest_to_a_bond_ang": {"adsorbate Cl to surface C": 3.45}, "height_of_its_lowest_Cl_over_the_outermost_C_ang": 3.34, "its_most_changed_bonds_free_and_adsorbed_ang": {"Ti–Cl": [[2.172, 2.178], [2.172, 2.177], [2.172, 2.177], [2.172, 2.173]]}, "largest_move_in_the_slab_but_for_H_ang": {"C": 0.02}, "shortest_distance_to_its_periodic_images_ang": 8.71}, "parts_of_the_energy_eV": {"straining_the_slab": 0.0, "straining_the_adsorbate": 0.0, "joining_the_two_in_those_shapes": -0.4}, "rVV10's_term_within_the_whole_eV": -0.28, "bader_charges_e": {"net_on_the_adsorbate's_atoms": -0.05}, "dipole_of_the_free_adsorbate_debye": 0.0, "work_function_clean_and_covered_eV": [4.27, 4.81], "vibrations": {"about": "Harmonic and unscaled. The slab is fixed. Modes against the surface are rough, and those under 100 cm⁻¹ aren't listed.", "free_per_cm": [505, 502, 502, 384, 133, 133, 133, 113, 113], "adsorbed_per_cm": [499, 495, 494, 368, 135, 134, 132, 114, 114], "change_of_zero_point_energy_on_adsorption_eV": 0.01}, "structure": {"about": "In Å, from the slab's nearest atom, with z along the outward normal.", "cell_ang": [[12.274, 0.0, 0.0], [-6.137, 10.629, 0.0], [0.0, 0.0, 21.0]], "adsorbate": ["Ti -2.44 1.42 4.06", "Cl -2.42 3.48 3.35", "Cl -0.66 0.37 3.37", "Cl -4.23 0.40 3.35", "Cl -2.45 1.43 6.23"], "nearest_atoms_of_the_slab": ["C 0.00 0.00 0.00", "C -2.45 4.25 -0.01", "C -4.91 0.00 -0.01", "C -1.23 3.54 -0.01", "C -4.91 1.42 -0.01", "C -1.23 -0.71 0.00", "C -3.68 -0.71 -0.01", "C 0.00 1.42 0.00", "C -3.68 3.54 -0.01", "C -1.23 2.13 -0.01", "C -3.68 2.13 -0.01", "C -2.45 0.00 -0.01"]}}, "orbital_levels_from_the_vacuum_eV": {"about": "An empty level within 1.2 eV of the vacuum is left out.", "r²SCAN+rVV10": {"free_adsorbate": {"highest_filled": -8.6, "lowest_empty": -4.53}}}, "runs_below": "They are those on the slab with its adsorbate, and any that ran out of memory. The references' had like inputs, and are left out with their warnings. The first steps were stopped after six on purpose, which the DFT code can call a failure.", "run_times": ["relaxations with a learned potential, and not DFT (55 atoms): 7 s on one shared H100.", "search for poses with the learned potential PET-MAD-S 1.6.0 and D3 (55 atoms): 959 s on 16 vCPUs (AMD EPYC).", "r²SCAN+rVV10 first steps from several poses in the DFT code, 2 runs (55 atoms): 272 to 580 s each on 8 vCPUs (AMD EPYC, Intel Xeon).", "r²SCAN+rVV10 relaxation, 3 runs (55 atoms): 45 to 266 s each on 8 vCPUs (AMD EPYC).", "r²SCAN+rVV10 forces at displaced structures, for vibrations, in the DFT code (55 atoms): 885 s on 8 vCPUs (AMD EPYC).", "r²SCAN+rVV10 single point, 3 runs (55 atoms): 97 to 289 s each on 8 vCPUs (AMD EPYC).", "rev-vdW-DF2 and RPBE single points (55 atoms): 51 s on 8 vCPUs (AMD EPYC)."]}